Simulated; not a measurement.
{"formula": "Ba2Pd3CuSb4", "space_group": "P-4m2", "property": "orbital make-up of the electronic states", "method": {"name": "r²SCAN, with Löwdin's projections of the states", "program": "our DFT code", "known_error": "In our tests on 61 crystals, our DFT code and VASP agreed within 0.05 eV on a centre and 1 point on a share nine times in ten, but another choice of orbitals often changes a share by 10 to 60% of itself, and typically moves a centre by 0.1 eV, or by 0.3 for an early metal's d and 0.7 for a metal's p."}, "notes": ["Our DFT code projects the states on free atoms' orbitals, made orthogonal by Löwdin's method, and our own script averages over energy, so counts and shares are approximate.", "A shell's centre is the mean energy of the middle 80% of its filled states, over all its element's atoms, and its marks are the means around their 10% and 90% points. Its count includes its share of the bonds, so a formally empty shell has one too.", "Energies are from the Fermi level, and states are counted down to −12 eV, or −17 for Ba 5p, Sb 5s and Sb 5p. A shell may have gaps between its marks, so its centre is a mean and needn't be a level. Weight in a distant band can pull a mark far out, and the centre too.", "Densities of states are of both spins, and are converged to about 5%, except beside narrow peaks and in dips. Those at the Fermi level are averaged over about 0.1 eV, so beside a steep edge they take in its tail.", "The rest of the states lies in shells that aren't named, such as most elements' outer s, or in no orbital, as between the atoms. Most metals' empty p shells aren't projected on, so their neighbours' counts and shares take in part of that weight.", "The empty d shell of Ba is projected on for the shares, and not for the counts.", "The d shell of Ba is wide enough to take in part of the neighbours' states, so its weight at the Fermi level can be too high.", "These states are calculated without spin–orbit coupling, which would split Ba 5p and Sb 5p."], "structure": {"cell": {"a": 4.744, "c": 10.832}, "sites": [["Ba", "2g", 0, 0.5, 0.2423], ["Pd", "1a", 0, 0, 0], ["Pd", "2g", 0, 0.5, 0.6235], ["Cu", "1b", 0.5, 0.5, 0], ["Sb", "1c", 0.5, 0.5, 0.5], ["Sb", "1d", 0, 0, 0.5], ["Sb", "2g", 0, 0.5, 0.8769]], "relaxed_in": "r²SCAN", "starting_structure": "a calculated one from the Alexandria database"}, "values": {"filled_shells": {"Ba 5p": {"electrons_per_atom": 6.0, "centre_eV": -13.48, "lower_mark_eV": -13.6, "upper_mark_eV": -12.7}, "Pd 4d": {"electrons_per_atom": 9.4, "centre_eV": -3.17, "lower_mark_eV": -4.5, "upper_mark_eV": -1.6}, "Cu 3d": {"electrons_per_atom": 9.8, "centre_eV": -2.8, "lower_mark_eV": -3.6, "upper_mark_eV": -2.0}, "Sb 5s": {"electrons_per_atom": 1.7, "centre_eV": -9.43, "lower_mark_eV": -10.9, "upper_mark_eV": -4.0}, "Sb 5p": {"electrons_per_atom": 3.8, "centre_eV": -2.99, "lower_mark_eV": -5.5, "upper_mark_eV": -0.6}}, "states_at_the_fermi_level_per_eV_per_atom": 0.49, "mean_states_per_eV_per_atom_in_ranges_from_the_fermi_level": {"−1.5 to 0 eV": 0.58, "−0.3 to 0 eV": 0.44, "0 to 0.3 eV": 0.4, "0 to 1.5 eV": 0.31}, "shares_at_the_fermi_level_percent": {"Sb 5p": 48, "Pd 4d": 22, "Ba 5d": 16, "Sb 5s": 4, "Cu 3d": 3, "the rest": 7}, "states_at_the_fermi_level_per_eV_per_atom_of_its_element": {"Ba 5d": 0.39, "Pd 4d": 0.35, "Cu 3d": 0.16, "Sb 5s": 0.05, "Sb 5p": 0.58}}, "ground_state": {"method": "r²SCAN", "program": "our DFT code", "energy_above_hull_meV_per_atom": 6, "magnetic_order": "none"}, "notes_on_the_results": {"notes": ["Within 1.5 eV of the Fermi level the density of states, per eV and atom and averaged over about 0.1 eV, is highest (0.72) at the lower end of that range. Within 1.5 eV of the Fermi level it is lowest (0.16) at the upper end of that range."]}, "run_times": {"this_property": ["Our DFT code, r²SCAN single point with density of states, 2 runs (10 atoms, 256 k-points, 1,176-point k-mesh for the density of states): 49 s each on 16 vCPUs (AMD EPYC).", "Of these, the runs added for the analysis of the shells (methods run: r²SCAN) used 13 vCPU-minutes.", "Of these, the runs added for the analysis of the Fermi level (methods run: r²SCAN) used 13 vCPU-minutes.", "A calculation may also rest on runs that weren't added for it."]}}